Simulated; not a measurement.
{"formula": "Ba6PtAg2", "space_group": "P2_1/c", "property": "orbital make-up of the electronic states", "method": {"name": "r²SCAN, with Löwdin's projections of the states", "program": "our DFT code", "known_error": "In our tests on 61 crystals, our DFT code and VASP agreed within 0.05 eV on a centre and 1 point on a share nine times in ten, but another choice of orbitals often changes a share by 10 to 60% of itself, and typically moves a centre by 0.1 eV, or by 0.3 for an early metal's d and 0.7 for a metal's p."}, "notes": ["Our DFT code projects the states on free atoms' orbitals, made orthogonal by Löwdin's method, and our own script averages over energy, so counts and shares are approximate.", "A shell's centre is the mean energy of the middle 80% of its filled states, over all its element's atoms, and its marks are the means around their 10% and 90% points. Its count includes its share of the bonds, so a formally empty shell has one too.", "Energies are from the Fermi level, and states are counted down to −12 eV, or −17 for Ba 5p. A shell may have gaps between its marks, so its centre is a mean and needn't be a level. Weight in a distant band can pull a mark far out, and the centre too.", "Densities of states are of both spins, and are converged to about 5%, except beside narrow peaks and in dips. Those at the Fermi level are averaged over about 0.1 eV, so beside a steep edge they take in its tail.", "The rest of the states lies in shells that aren't named, such as most elements' outer s, or in no orbital, as between the atoms. Most metals' empty p shells aren't projected on, so their neighbours' counts and shares take in part of that weight.", "The empty d shell of Ba is projected on for the shares, and not for the counts.", "The d shell of Ba is wide enough to take in part of the neighbours' states, so its weight at the Fermi level can be too high.", "These states are calculated without spin–orbit coupling, which would split Ba 5p and Pt 5d."], "structure": {"cell": {"a": 7.949, "b": 8.786, "c": 13.955, "beta": 122.07}, "sites": [["Ba", "4e", 0.0929, 0.0455, 0.2425], ["Ba", "4e", 0.2385, 0.6912, 0.0731], ["Ba", "4e", 0.3821, 0.1727, 0.0632], ["Pt", "2a", 0, 0, 0], ["Ag", "4e", 0.3128, 0.1112, 0.76]], "relaxed_in": "r²SCAN", "starting_structure": "a calculated one from the Open Quantum Materials Database"}, "values": {"filled_shells": {"Ba 5p": {"electrons_per_atom": 6.0, "centre_eV": -14.53, "lower_mark_eV": -14.7, "upper_mark_eV": -14.4}, "Pt 5d": {"electrons_per_atom": 9.5, "centre_eV": -3.27, "lower_mark_eV": -3.4, "upper_mark_eV": -3.2}, "Ag 4d": {"electrons_per_atom": 9.9, "centre_eV": -4.88, "lower_mark_eV": -4.9, "upper_mark_eV": -4.8}}, "states_at_the_fermi_level_per_eV_per_atom": 0.77, "mean_states_per_eV_per_atom_in_ranges_from_the_fermi_level": {"−1.5 to 0 eV": 0.59, "−0.3 to 0 eV": 0.68, "0 to 0.3 eV": 0.94, "0 to 1.5 eV": 1.46}, "shares_at_the_fermi_level_percent": {"Ba 5d": 72, "Pt 5d": 1, "Ag 4d": 1, "the rest": 26}, "states_at_the_fermi_level_per_eV_per_atom_of_its_element": {"Ba 5d": 0.83, "Pt 5d": 0.063, "Ag 4d": 0.018}}, "ground_state": {"method": "r²SCAN", "program": "our DFT code", "energy_above_hull_meV_per_atom": 16, "magnetic_order": "none"}, "notes_on_the_results": {"notes": ["Within 1.5 eV of the Fermi level the density of states, per eV and atom and averaged over about 0.1 eV, is highest (1.95) at +0.90 eV. Unaveraged, it is under 0.002, as in a gap or a very light band, from about −2.33 to −1.43 eV."]}, "run_times": {"this_property": ["Our DFT code, r²SCAN single point with density of states, 2 runs (18 atoms, 60 k-points, 432-point k-mesh for the density of states): 2.7 to 2.8 min each on 16 vCPUs (AMD EPYC).", "Of these, the runs added for the analysis of the shells (methods run: r²SCAN) used 43 vCPU-minutes.", "Of these, the runs added for the analysis of the Fermi level (methods run: r²SCAN) used 45 vCPU-minutes.", "A calculation may also rest on runs that weren't added for it."]}}